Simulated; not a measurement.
{"formula": "La3CBi", "space_group": "Pm-3m", "property": "optical response and colour of a metal", "method": {"name": "r²SCAN+rVV10", "program": "dft", "known_error": "In our tests on 21 metals, its reflectance near 633 nm missed the measured one by 4 percentage points in the median, but by 19 to 28 in copper, TiN and AuAl₂, and in an earlier test by 38 in VN."}, "notes": ["The spectrum is that of independent particles, without local fields or spin–orbit coupling. The free electrons' damping isn't calculated, but taken as 0.1 eV. The transitions between bands are smeared by 0.1 eV, and their lifetimes, which would smooth peaks and dips, are left out.", "A reflectance is a flat surface's at normal incidence, and the colour is that of its mirror reflection in daylight. They and ε are means over polarisations. The film is free-standing and has that mean ε, and the sunlight is AM1.5G. The sphere is far smaller than the wavelength, and a value for a range is a mean over photon energy. The dip is the lowest clear local minimum from 390 to 750 nm, and its place is only rough.", "r²SCAN+rVV10 misplaces the f levels of La, so the transitions from or to them are unreliable.", "The lowest plasmon is taken as the first energy at which ε₁ rises through zero with an ε₂ under 2, or under 5 if that zero is sharp. The strongest peak of energy loss can lie far higher."], "caution": "The crystal's structure or ground state is in some doubt; see the notes after the results.", "structure": {"cell": {"a": 5.2}, "sites": [["La", "3c", 0, 0.5, 0.5], ["C", "1b", 0.5, 0.5, 0.5], ["Bi", "1a", 0, 0, 0]], "relaxed_in": "r²SCAN+rVV10", "starting_structure": "a calculated one from the Alexandria database"}, "values": {"unscreened_plasma_energy_of_free_electrons_eV": 4.19, "lowest_plasmon_eV": 7.72, "interband_onset_eV": null, "reflectance_percent": {"450 nm": 35, "550 nm": 26, "633 nm": 28, "650 nm": 30}, "permittivity_at_633_nm": {"ε1": 2.2, "ε2": 6.1}, "dip_in_reflectance": {"wavelength_nm": 570, "reflectance_percent": 25}, "interband_ε2": {"0.5 eV": 4.5, "0.75 eV": 35, "1 eV": 27, "1.25 eV": 13, "1.5 eV": 7.7, "2 eV": 5.6, "3 eV": 10, "5 eV": 8.4}, "colour_CIELAB": {"L*": 59, "a*": 3, "b*": -11, "C*": 11}, "sunlight_absorbed_by_an_opaque_piece_percent": 53, "daylight_through_a_10_nm_film_percent": 55, "absorption_of_a_small_sphere_in_water_um2_per_um3": {"400 to 700 nm": 13, "700 to 1350 nm": 12}, "mean_interband_ε2_from_800_to_2500_nm": 20}, "ground_state": {"method": "r²SCAN+rVV10", "program": "dft", "energy_above_hull_meV_per_atom": 18, "magnetic_order": "none"}, "notes_on_the_results": {"notes": ["The mean ε₁ first rises through zero at 0.65 eV, but with an ε₂ of 27 that is too damped to count as a plasmon. The lowest zero that is sharp, or has little loss, is the plasmon at 7.72 eV.", "Up to 8 eV, the mean ε₂ of the transitions between bands has local peaks of 38 at 0.8 eV and 17 at 3.5 eV. It is already over 1 at 0.3 eV, the lowest energy that is looked at, so no onset is given. A clear window, in which it stays under 1 just above the plasmon, is looked for only where the plasmon lies under 5 eV.", "Between 0.5 and 5 eV, a small sphere of it in water absorbs with its most prominent peak at 1.60 eV, where its cross-section for each volume is 25 μm² per μm³ and ε is −2.4 + 6.6i. By 5 eV that cross-section has risen further, to 64. The sphere's plasmon needs ε₁ near −3.5 and a small ε₂.", "The remaining notes are on the crystal's structure and ground state.", "The crystal lies 18 meV per atom above another structure of this formula, one built by analogy with a form of La₃HgC, in space group Pnma."]}, "run_times": {"this_property": ["r²SCAN+rVV10 single point with independent-particle optics (5 atoms, 500 k-points, 105 bands, k·p interpolation between the k-points): 40 s on 4 vCPUs (Intel Xeon)."]}}